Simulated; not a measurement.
{"material": "amorphous Sr₀.₈Al₀.₂O₁.₁ on Si₃Ge", "family": "amorphous insulators on silicon, germanium and other cubic channels", "design": {"channel": "Si3Ge", "host": "Sr", "guest": "Al", "share": 0.2, "nitrogen": 0}, "what": "one periodic stack of amorphous Sr₀.₈Al₀.₂O₁.₁ and Si₃Ge(001), with two interfaces", "formula": "Al12Sr48Ge24O82Si64", "method": "A stack is periodic, with two abrupt interfaces on Si₃Ge(001), and has no native oxide, interlayer, hydrogen or fixed charge. The insulator has just enough extra anions to take the electrons of the faces' cut bonds. The channel is an unstrained, ordered cell of eight atoms, and not a random alloy. The insulator was melted and quenched between the faces by the learned potential PET-MAD, with every mass set to 25 u, under restraints that keep the channel whole, its back bonds free of anions, the anions apart and the film unpolarised. Then r²SCAN relaxed it for up to about eight steps at one k-point, with the channel's inner planes held, and lined up the two sides by the potentials at their atoms. The insulator's edges are medians over 6 cells of the glass alone, which PET-MAD quenched and r²SCAN relaxed. They are from PBE0 with 1/ε∞ of exact exchange, in one snapshot of PET-MAD's zero-point and 300 K vibrations. The channel's edges are HSE06's at r²SCAN's lattice, with the valence edge raised as spin–orbit coupling raises r²SCAN's. The code is our DFT code, but for the channel's lattice and spin–orbit shift and the glass's ε∞, which are VASP's.", "check_against_measurements": {"summary": "This method failed its check, against internal photoemission from one group on 12 channels and photoemission from seven groups on silicon. Between channels, a change in the insulator's conduction edge over the channel's valence edge was 0.68 eV off (root mean square), where 0.5 was allowed and predicting no change gives 0.70. A change of insulator was 0.69 eV off for electrons, against 0.64, and 0.87 for holes, against 0.92. Without silica, both were about twice as far off as predicting no change. Against internal photoemission, the conduction edges of insulators other than silica lay 0.5 eV too low on silicon, on average, and 0.5 eV too high on germanium. Barriers for holes were 0.7 eV too high on average, and Al₂O₃'s and HfO₂'s on silicon 0.9 to 2.3 eV too high. Nine of the alloy channels weren't compared, SiGe among them. The channel's gap, which the barrier for electrons subtracts, is unchecked, as are the density, the permittivity and the bonds.", "properties": {}}, "caveats": ["The potential feels no long-range field, and it sets where the ions near the interface end up, and so the interface's dipole. Melting eight pairs again in r²SCAN moved their mean barriers by up to 0.7 eV, and the standard errors leave that out.", "A stack has a gap if r²SCAN gives it over 0.3 eV at its one k-point. The others are averaged in, and the mean is unsound if they are the majority.", "By our own rule, a cell is partly crystallised if its cations' strongest Bragg peak is over half a perfect crystal's. Glassy ones have 0.15 to 0.4 of it, and some lie between.", "The hybrid's gaps of these glasses can miss those of real films by about 2 eV either way. Silica's is 9.9 eV against a measured 8.9 (Afanas'ev and Stesmans, 2000)."], "this_stack": {"electron_barrier_ev": 1.537, "hole_barrier_ev": 2.52, "r2scan_gap_at_one_k_point_ev": 0.97}, "mean_of_all_stacks": {"electron_barrier_ev": 1.481, "hole_barrier_ev": 2.576, "percent_with_a_gap": 100.0}, "partly_crystallised": false, "strongest_bragg_peak_of_the_cations": 0.208, "mean_atom_of_the_channel_faces": {"bonds_to_insulator_anions": 2.0, "bonds_to_insulator_cations": 0.0, "bonds_along_the_face": 0.0, "share_with_under_four_bonds": 0.0}, "largest_force_left_ev_angstrom": 0.081, "quench_ps": 13.8, "structure_from_learned_potential": {"lattice_angstrom": [[10.99, 0.0, 0.0], [0.0, 10.99, 0.0], [0.0, 0.0, 36.954]], "sites_fractional": [["Si", 0.0204, 0.0299, 0.3753], ["Si", 0.2389, 0.2265, 0.3754], ["Si", 0.9813, 0.485, 0.3748], ["Si", 0.2808, 0.7693, 0.3727], ["Si", 0.4695, 0.9864, 0.3721], ["Si", 0.7821, 0.2681, 0.3746], ["Si", 0.5247, 0.5145, 0.3748], ["Si", 0.7328, 0.7203, 0.3748], ["Ge", 0.1279, 0.3743, 0.3389], ["Si", 0.371, 0.125, 0.3342], ["Ge", 0.1236, 0.874, 0.3381], ["Si", 0.3869, 0.6271, 0.3363], ["Ge", 0.6281, 0.3683, 0.3379], ["Si", 0.8843, 0.1311, 0.3357], ["Ge", 0.6223, 0.8711, 0.3387], ["Si", 0.8755, 0.6231, 0.336], ["Si", 0.0043, 0.2538, 0.2978], ["Ge", 0.2469, 0.9989, 0.2971], ["Si", 0.9992, 0.7498, 0.2989], ["Ge", 0.2534, 0.5024, 0.2995], ["Si", 0.4999, 0.2493, 0.2986], ["Ge", 0.7515, 0.0007, 0.2997], ["Si", 0.5028, 0.751, 0.2975], ["Ge", 0.7496, 0.4981, 0.2978], ["Si", 0.1236, 0.1264, 0.2602], ["Si", 0.3764, 0.3736, 0.2602], ["Si", 0.1236, 0.6264, 0.2602], ["Si", 0.3764, 0.8736, 0.2602], ["Si", 0.6236, 0.1264, 0.2602], ["Si", 0.8764, 0.3736, 0.2602], ["Si", 0.6236, 0.6264, 0.2602], ["Si", 0.8764, 0.8736, 0.2602], ["Si", 0.9986, 0.0014, 0.2239], ["Si", 0.2514, 0.2486, 0.2239], ["Si", 0.9986, 0.5014, 0.2239], ["Si", 0.2514, 0.7486, 0.2239], ["Si", 0.4986, 0.0014, 0.2239], ["Si", 0.7514, 0.2486, 0.2239], ["Si", 0.4986, 0.5014, 0.2239], ["Si", 0.7514, 0.7486, 0.2239], ["Ge", 0.1236, 0.3736, 0.1867], ["Si", 0.3764, 0.1264, 0.1867], ["Ge", 0.1236, 0.8736, 0.1867], ["Si", 0.3764, 0.6264, 0.1867], ["Ge", 0.6236, 0.3736, 0.1867], ["Si", 0.8764, 0.1264, 0.1867], ["Ge", 0.6236, 0.8736, 0.1867], ["Si", 0.8764, 0.6264, 0.1867], ["Si", 0.9986, 0.2486, 0.1487], ["Ge", 0.2514, 0.0014, 0.1487], ["Si", 0.9986, 0.7486, 0.1487], ["Ge", 0.2514, 0.5014, 0.1487], ["Si", 0.4986, 0.2486, 0.1487], ["Ge", 0.7514, 0.0014, 0.1487], ["Si", 0.4986, 0.7486, 0.1487], ["Ge", 0.7514, 0.5014, 0.1487], ["Si", 0.1236, 0.1264, 0.1115], ["Si", 0.3764, 0.3736, 0.1115], ["Si", 0.1236, 0.6264, 0.1115], ["Si", 0.3764, 0.8736, 0.1115], ["Si", 0.6236, 0.1264, 0.1115], ["Si", 0.8764, 0.3736, 0.1115], ["Si", 0.6236, 0.6264, 0.1115], ["Si", 0.8764, 0.8736, 0.1115], ["Si", 0.0031, 0.0001, 0.0743], ["Si", 0.2544, 0.2424, 0.0755], ["Si", 0.9962, 0.507, 0.0756], ["Si", 0.2519, 0.7477, 0.0735], ["Si", 0.4996, 0.0043, 0.0753], ["Si", 0.7475, 0.2473, 0.076], ["Si", 0.5004, 0.5003, 0.0747], ["Si", 0.752, 0.7477, 0.0744], ["Ge", 0.1215, 0.371, 0.0432], ["Si", 0.38, 0.1234, 0.0357], ["Ge", 0.126, 0.8718, 0.0346], ["Si", 0.3812, 0.625, 0.0365], ["Ge", 0.6157, 0.3621, 0.0378], ["Si", 0.8731, 0.1264, 0.0401], ["Ge", 0.6275, 0.881, 0.0392], ["Si", 0.8778, 0.6294, 0.0353], ["Si", 0.9814, 0.2671, 0.0068], ["Ge", 0.2808, 0.9778, 0.9954], ["Si", 0.983, 0.7716, 0.9966], ["Ge", 0.2582, 0.4759, 0.0034], ["Si", 0.4782, 0.2623, 0.9967], ["Ge", 0.7705, 0.9891, 0.9986], ["Si", 0.4985, 0.7659, 0.0029], ["Ge", 0.764, 0.4712, 0.0022], ["O", 0.0066, 0.4634, 0.7224], ["Al", 0.7251, 0.6999, 0.629], ["O", 0.2997, 0.8607, 0.8913], ["O", 0.8776, 0.6524, 0.6345], ["Sr", 0.0483, 0.8998, 0.7527], ["O", 0.0457, 0.9675, 0.6337], ["Sr", 0.5419, 0.2989, 0.7999], ["Sr", 0.8384, 0.0507, 0.6302], ["Sr", 0.0116, 0.9746, 0.5186], ["O", 0.8987, 0.7906, 0.5442], ["O", 0.7234, 0.3778, 0.5657], ["O", 0.3276, 0.4761, 0.6686], ["O", 0.7482, 0.2162, 0.414], ["O", 0.3819, 0.5913, 0.4778], ["Sr", 0.6298, 0.1183, 0.9031], ["Sr", 0.0263, 0.7812, 0.6015], ["Al", 0.5995, 0.4779, 0.5823], ["O", 0.8204, 0.1204, 0.8683], ["O", 0.0786, 0.0027, 0.8981], ["Al", 0.6999, 0.4457, 0.5207], ["Sr", 0.7348, 0.9947, 0.8182], ["O", 0.1985, 0.0229, 0.5515], ["O", 0.4612, 0.1117, 0.7796], ["O", 0.2854, 0.2317, 0.5135], ["Sr", 0.5432, 0.5081, 0.6797], ["Sr", 0.9058, 0.4205, 0.6008], ["Sr", 0.642, 0.6804, 0.8463], ["Sr", 0.6528, 0.7494, 0.7382], ["Sr", 0.3152, 0.6986, 0.6633], ["O", 0.0118, 0.2877, 0.8132], ["O", 0.5261, 0.2732, 0.8672], ["Sr", 0.5919, 0.625, 0.4592], ["Al", 0.333, 0.0885, 0.5346], ["O", 0.4543, 0.0957, 0.5662], ["Sr", 0.6623, 0.157, 0.5367], ["Sr", 0.7233, 0.9837, 0.4244], ["O", 0.5957, 0.9364, 0.8704], ["O", 0.741, 0.039, 0.955], ["O", 0.5254, 0.9146, 0.7149], ["O", 0.2118, 0.9526, 0.8003], ["Sr", 0.9333, 0.8231, 0.8975], ["O", 0.6447, 0.561, 0.6202], ["O", 0.4641, 0.3985, 0.5897], ["Sr", 0.8789, 0.3537, 0.7665], ["O", 0.4796, 0.4619, 0.4129], ["O", 0.5951, 0.5537, 0.5396], ["Sr", 0.9572, 0.5231, 0.9304], ["O", 0.7797, 0.6781, 0.9081], ["O", 0.0253, 0.5308, 0.4143], ["O", 0.546, 0.8301, 0.461], ["Sr", 0.9753, 0.6556, 0.6937], ["Sr", 0.1628, 0.78, 0.8383], ["Sr", 0.0137, 0.7661, 0.4197], ["Al", 0.3634, 0.2673, 0.8633], ["O", 0.5912, 0.7239, 0.9709], ["O", 0.534, 0.2232, 0.9588], ["Sr", 0.229, 0.6728, 0.9265], ["O", 0.705, 0.8202, 0.5978], ["Sr", 0.4828, 0.1846, 0.6257], ["Al", 0.768, 0.8766, 0.5567], ["O", 0.3184, 0.3051, 0.8198], ["Sr", 0.2471, 0.1694, 0.7708], ["O", 0.1335, 0.123, 0.3885], ["Al", 0.3393, 0.323, 0.6842], ["O", 0.5624, 0.8106, 0.7983], ["O", 0.4494, 0.6328, 0.7261], ["O", 0.8295, 0.0264, 0.5638], ["O", 0.1838, 0.4942, 0.9618], ["O", 0.4966, 0.2901, 0.6867], ["O", 0.9602, 0.9836, 0.4123], ["Sr", 0.498, 0.4127, 0.9211], ["O", 0.9987, 0.3342, 0.9008], ["Sr", 0.9276, 0.1367, 0.9261], ["O", 0.7891, 0.7668, 0.4124], ["O", 0.0756, 0.6431, 0.8845], ["O", 0.148, 0.6122, 0.7982], ["O", 0.6037, 0.347, 0.4967], ["Sr", 0.255, 0.4927, 0.4337], ["O", 0.0542, 0.1918, 0.9772], ["O", 0.8237, 0.4964, 0.4959], ["O", 0.8811, 0.3773, 0.3856], ["O", 0.9358, 0.8634, 0.8289], ["Al", 0.2358, 0.0017, 0.9045], ["O", 0.3729, 0.3655, 0.9854], ["O", 0.6299, 0.9053, 0.532], ["Sr", 0.0385, 0.0807, 0.8374], ["O", 0.2914, 0.2669, 0.4148], ["Sr", 0.4961, 0.8509, 0.9191], ["O", 0.3097, 0.3862, 0.8914], ["Sr", 0.409, 0.4328, 0.5198], ["O", 0.3926, 0.8523, 0.9831], ["Sr", 0.544, 0.2476, 0.4394], ["Sr", 0.5871, 0.1219, 0.7252], ["Al", 0.551, 0.9491, 0.4912], ["Al", 0.1317, 0.3025, 0.517], ["Sr", 0.423, 0.9773, 0.8288], ["Sr", 0.2081, 0.9843, 0.6744], ["Sr", 0.1493, 0.4399, 0.8426], ["O", 0.3684, 0.8839, 0.3866], ["Sr", 0.0639, 0.2713, 0.6916], ["Sr", 0.9992, 0.6285, 0.5079], ["O", 0.2316, 0.7084, 0.4095], ["O", 0.5218, 0.059, 0.4057], ["Sr", 0.8453, 0.3306, 0.8522], ["O", 0.7263, 0.1986, 0.7766], ["O", 0.945, 0.2503, 0.6354], ["O", 0.1236, 0.434, 0.4893], ["O", 0.3047, 0.1251, 0.8805], ["Sr", 0.1966, 0.2797, 0.9351], ["O", 0.2616, 0.3189, 0.7248], ["O", 0.3911, 0.9923, 0.4988], ["Sr", 0.1149, 0.1493, 0.5999], ["O", 0.7703, 0.5094, 0.8147], ["Sr", 0.9268, 0.6552, 0.7969], ["O", 0.0403, 0.7214, 0.9599], ["O", 0.4217, 0.8877, 0.6433], ["O", 0.8833, 0.875, 0.9861], ["O", 0.7064, 0.4995, 0.9573], ["O", 0.27, 0.0359, 0.951], ["O", 0.2664, 0.2267, 0.6504], ["Sr", 0.9289, 0.3522, 0.4561], ["Sr", 0.2273, 0.5293, 0.741], ["O", 0.1816, 0.78, 0.7102], ["O", 0.6479, 0.7589, 0.6681], ["Sr", 0.3775, 0.8202, 0.7528], ["Sr", 0.2126, 0.1133, 0.4562], ["O", 0.5324, 0.627, 0.9067], ["O", 0.19, 0.6484, 0.6127], ["O", 0.8749, 0.7552, 0.7425], ["O", 0.6321, 0.0403, 0.6567], ["Sr", 0.2549, 0.4459, 0.6068], ["Al", 0.56, 0.9007, 0.6683], ["Sr", 0.3181, 0.7912, 0.4674], ["O", 0.6288, 0.6181, 0.3869], ["Sr", 0.4824, 0.874, 0.5799], ["O", 0.8885, 0.3692, 0.9878], ["O", 0.1028, 0.0812, 0.7237], ["O", 0.6346, 0.0767, 0.4777], ["Al", 0.6612, 0.6362, 0.9357], ["O", 0.0442, 0.1919, 0.4921], ["O", 0.1013, 0.3413, 0.5632], ["O", 0.0897, 0.8057, 0.479]]}, "structure_after_r2scan": {"lattice_angstrom": [[10.99, 0.0, 0.0], [0.0, 10.99, 0.0], [0.0, 0.0, 36.954]], "sites_fractional": [["Si", 0.02, 0.0264, 0.373], ["Si", 0.2376, 0.2252, 0.373], ["Si", 0.9788, 0.4832, 0.3724], ["Si", 0.2794, 0.7705, 0.3714], ["Si", 0.4713, 0.9854, 0.3702], ["Si", 0.7795, 0.2667, 0.3729], ["Si", 0.5234, 0.5151, 0.3736], ["Si", 0.7309, 0.7203, 0.3733], ["Ge", 0.127, 0.3739, 0.3377], ["Si", 0.3726, 0.125, 0.3331], ["Ge", 0.1227, 0.8719, 0.3368], ["Si", 0.3858, 0.6276, 0.3358], ["Ge", 0.625, 0.3674, 0.3373], ["Si", 0.8826, 0.1295, 0.3348], ["Ge", 0.6218, 0.8695, 0.3375], ["Si", 0.8745, 0.6239, 0.335], ["Si", 0.0032, 0.2524, 0.2972], ["Ge", 0.2468, 0.9989, 0.2966], ["Si", 0.9983, 0.7488, 0.2979], ["Ge", 0.2535, 0.5028, 0.2988], ["Si", 0.4994, 0.2491, 0.2976], ["Ge", 0.751, 0.9999, 0.299], ["Si", 0.5021, 0.75, 0.2969], ["Ge", 0.7487, 0.4973, 0.2975], ["Si", 0.1236, 0.1264, 0.2602], ["Si", 0.3764, 0.3736, 0.2602], ["Si", 0.1236, 0.6264, 0.2602], ["Si", 0.3764, 0.8736, 0.2602], ["Si", 0.6236, 0.1264, 0.2602], ["Si", 0.8764, 0.3736, 0.2602], ["Si", 0.6236, 0.6264, 0.2602], ["Si", 0.8764, 0.8736, 0.2602], ["Si", 0.9986, 0.0014, 0.2239], ["Si", 0.2514, 0.2486, 0.2239], ["Si", 0.9986, 0.5014, 0.2239], ["Si", 0.2514, 0.7486, 0.2239], ["Si", 0.4986, 0.0014, 0.2239], ["Si", 0.7514, 0.2486, 0.2239], ["Si", 0.4986, 0.5014, 0.2239], ["Si", 0.7514, 0.7486, 0.2239], ["Ge", 0.1236, 0.3736, 0.1867], ["Si", 0.3764, 0.1264, 0.1867], ["Ge", 0.1236, 0.8736, 0.1867], ["Si", 0.3764, 0.6264, 0.1867], ["Ge", 0.6236, 0.3736, 0.1867], ["Si", 0.8764, 0.1264, 0.1867], ["Ge", 0.6236, 0.8736, 0.1867], ["Si", 0.8764, 0.6264, 0.1867], ["Si", 0.9986, 0.2486, 0.1487], ["Ge", 0.2514, 0.0014, 0.1487], ["Si", 0.9986, 0.7486, 0.1487], ["Ge", 0.2514, 0.5014, 0.1487], ["Si", 0.4986, 0.2486, 0.1487], ["Ge", 0.7514, 0.0014, 0.1487], ["Si", 0.4986, 0.7486, 0.1487], ["Ge", 0.7514, 0.5014, 0.1487], ["Si", 0.1236, 0.1264, 0.1115], ["Si", 0.3764, 0.3736, 0.1115], ["Si", 0.1236, 0.6264, 0.1115], ["Si", 0.3764, 0.8736, 0.1115], ["Si", 0.6236, 0.1264, 0.1115], ["Si", 0.8764, 0.3736, 0.1115], ["Si", 0.6236, 0.6264, 0.1115], ["Si", 0.8764, 0.8736, 0.1115], ["Si", 0.0019, 0.0009, 0.0741], ["Si", 0.2524, 0.2443, 0.0752], ["Si", 0.9957, 0.5072, 0.0754], ["Si", 0.2502, 0.7496, 0.0733], ["Si", 0.4988, 0.0052, 0.0751], ["Si", 0.746, 0.2481, 0.0758], ["Si", 0.4994, 0.5007, 0.0745], ["Si", 0.7505, 0.7488, 0.0743], ["Ge", 0.1192, 0.3717, 0.0424], ["Si", 0.3782, 0.1252, 0.0353], ["Ge", 0.1233, 0.8733, 0.0337], ["Si", 0.379, 0.6258, 0.0363], ["Ge", 0.6139, 0.3636, 0.0372], ["Si", 0.8703, 0.1261, 0.0398], ["Ge", 0.6246, 0.8807, 0.0387], ["Si", 0.8753, 0.6294, 0.035], ["Si", 0.9779, 0.2673, 0.0063], ["Ge", 0.2783, 0.9802, 0.9949], ["Si", 0.9766, 0.7735, 0.9965], ["Ge", 0.2555, 0.4789, 0.003], ["Si", 0.4747, 0.2654, 0.9962], ["Ge", 0.7653, 0.9903, 0.998], ["Si", 0.4939, 0.7672, 0.0022], ["Ge", 0.7612, 0.4729, 0.0015], ["O", 0.9847, 0.4581, 0.7224], ["Al", 0.6966, 0.7024, 0.6297], ["O", 0.2891, 0.8656, 0.8891], ["O", 0.8381, 0.6335, 0.6377], ["Sr", 0.0252, 0.9006, 0.753], ["O", 0.0195, 0.9555, 0.6328], ["Sr", 0.5284, 0.3064, 0.8005], ["Sr", 0.8114, 0.0428, 0.6293], ["Sr", 0.0039, 0.9685, 0.5158], ["O", 0.8841, 0.7903, 0.5401], ["O", 0.7078, 0.3905, 0.5671], ["O", 0.3026, 0.4768, 0.6657], ["O", 0.7461, 0.2166, 0.4127], ["O", 0.3718, 0.5873, 0.4764], ["Sr", 0.6198, 0.1243, 0.9031], ["Sr", 0.9725, 0.7696, 0.6021], ["Al", 0.5773, 0.4906, 0.579], ["O", 0.8113, 0.1267, 0.8681], ["O", 0.0675, 0.005, 0.8985], ["Al", 0.6931, 0.4466, 0.5205], ["Sr", 0.7209, 0.9948, 0.8186], ["O", 0.1866, 0.0257, 0.5486], ["O", 0.4415, 0.1217, 0.7793], ["O", 0.2744, 0.2296, 0.5096], ["Sr", 0.5129, 0.5244, 0.6785], ["Sr", 0.8972, 0.4251, 0.6022], ["Sr", 0.6291, 0.6764, 0.8459], ["Sr", 0.6275, 0.758, 0.7393], ["Sr", 0.2549, 0.6876, 0.6556], ["O", 0.9946, 0.2917, 0.8142], ["O", 0.5121, 0.2767, 0.8666], ["Sr", 0.5834, 0.622, 0.4617], ["Al", 0.3221, 0.0895, 0.5323], ["O", 0.4427, 0.1056, 0.5638], ["Sr", 0.6561, 0.1595, 0.5355], ["Sr", 0.723, 0.9825, 0.4253], ["O", 0.5806, 0.947, 0.8701], ["O", 0.7332, 0.038, 0.9541], ["O", 0.4977, 0.9252, 0.7141], ["O", 0.2044, 0.9448, 0.7957], ["Sr", 0.925, 0.8243, 0.8997], ["O", 0.5961, 0.585, 0.6162], ["O", 0.4428, 0.4058, 0.5841], ["Sr", 0.8594, 0.3537, 0.7677], ["O", 0.4766, 0.461, 0.4114], ["O", 0.5825, 0.556, 0.5346], ["Sr", 0.9518, 0.5251, 0.9319], ["O", 0.7691, 0.6806, 0.9057], ["O", 0.0235, 0.5288, 0.4118], ["O", 0.5402, 0.8281, 0.4614], ["Sr", 0.9461, 0.6493, 0.6951], ["Sr", 0.1466, 0.7846, 0.8374], ["Sr", 0.0104, 0.7613, 0.4193], ["Al", 0.3493, 0.2722, 0.8624], ["O", 0.5838, 0.7258, 0.9694], ["O", 0.5292, 0.2283, 0.9578], ["Sr", 0.2204, 0.6801, 0.9266], ["O", 0.7169, 0.8249, 0.5988], ["Sr", 0.4667, 0.2062, 0.6219], ["Al", 0.7596, 0.8792, 0.5549], ["O", 0.3036, 0.314, 0.8191], ["Sr", 0.229, 0.1725, 0.771], ["O", 0.1335, 0.1202, 0.3847], ["Al", 0.3183, 0.3243, 0.6821], ["O", 0.5593, 0.8187, 0.7991], ["O", 0.4272, 0.6313, 0.7287], ["O", 0.8243, 0.0275, 0.5622], ["O", 0.1822, 0.4994, 0.9611], ["O", 0.4772, 0.2974, 0.684], ["O", 0.9635, 0.9804, 0.4106], ["Sr", 0.485, 0.4164, 0.9207], ["O", 0.992, 0.3382, 0.9007], ["Sr", 0.9174, 0.1405, 0.927], ["O", 0.7876, 0.7696, 0.4105], ["O", 0.0658, 0.6466, 0.8845], ["O", 0.1255, 0.6149, 0.7975], ["O", 0.6025, 0.3432, 0.4959], ["Sr", 0.2481, 0.491, 0.4321], ["O", 0.049, 0.1928, 0.976], ["O", 0.8185, 0.4947, 0.4959], ["O", 0.8769, 0.3776, 0.3828], ["O", 0.9265, 0.8705, 0.8274], ["Al", 0.2256, 0.0053, 0.9037], ["O", 0.3691, 0.3682, 0.9846], ["O", 0.6177, 0.9089, 0.5332], ["Sr", 0.0201, 0.0867, 0.8392], ["O", 0.2878, 0.2652, 0.4126], ["Sr", 0.4857, 0.8539, 0.9181], ["O", 0.298, 0.3911, 0.8907], ["Sr", 0.3988, 0.4237, 0.5171], ["O", 0.3879, 0.854, 0.9824], ["Sr", 0.5411, 0.2444, 0.4385], ["Sr", 0.5596, 0.1308, 0.726], ["Al", 0.5418, 0.9485, 0.4913], ["Al", 0.1197, 0.2956, 0.5142], ["Sr", 0.4115, 0.976, 0.8265], ["Sr", 0.1835, 0.982, 0.6733], ["Sr", 0.1335, 0.4443, 0.844], ["O", 0.3665, 0.8863, 0.3841], ["Sr", 0.0428, 0.2686, 0.6909], ["Sr", 0.9974, 0.6218, 0.5095], ["O", 0.2298, 0.7105, 0.4082], ["O", 0.5267, 0.057, 0.4036], ["Sr", 0.8322, 0.3384, 0.8547], ["O", 0.7059, 0.1992, 0.7741], ["O", 0.9239, 0.2428, 0.6341], ["O", 0.1132, 0.4292, 0.4873], ["O", 0.2868, 0.1307, 0.8788], ["Sr", 0.191, 0.2824, 0.9353], ["O", 0.2417, 0.3166, 0.7228], ["O", 0.3823, 0.9948, 0.4965], ["Sr", 0.0833, 0.1372, 0.597], ["O", 0.7517, 0.5067, 0.8146], ["Sr", 0.907, 0.6574, 0.7978], ["O", 0.0314, 0.7242, 0.959], ["O", 0.3794, 0.8659, 0.6454], ["O", 0.8773, 0.8764, 0.9847], ["O", 0.7062, 0.503, 0.9561], ["O", 0.2666, 0.0354, 0.9499], ["O", 0.2468, 0.2293, 0.6475], ["Sr", 0.919, 0.3528, 0.4549], ["Sr", 0.2074, 0.5258, 0.7415], ["O", 0.1517, 0.7744, 0.7083], ["O", 0.6187, 0.7639, 0.6678], ["Sr", 0.3417, 0.8196, 0.7482], ["Sr", 0.2041, 0.1106, 0.4539], ["O", 0.5242, 0.6282, 0.9057], ["O", 0.1165, 0.6105, 0.61], ["O", 0.8503, 0.7543, 0.7434], ["O", 0.5832, 0.0233, 0.644], ["Sr", 0.2301, 0.4278, 0.6036], ["Al", 0.5198, 0.8964, 0.668], ["Sr", 0.3121, 0.7891, 0.468], ["O", 0.6298, 0.6157, 0.3854], ["Sr", 0.4876, 0.9011, 0.5868], ["O", 0.8846, 0.3688, 0.9868], ["O", 0.0825, 0.0798, 0.723], ["O", 0.6286, 0.0741, 0.4772], ["Al", 0.6538, 0.638, 0.9346], ["O", 0.033, 0.187, 0.4883], ["O", 0.0853, 0.3278, 0.5603], ["O", 0.0852, 0.7986, 0.4783]]}, "definitions": "The barrier for holes is the channel's valence edge less the insulator's, and that for electrons is the insulator's conduction edge less the channel's. By our own rule, the glass's valence edge passes over one filled level for every 20 anions, which in oxides usually puts it 0.2 to 0.7 eV under the highest, and with nitrogen can put it further. Its conduction edge passes over up to as many empty levels that are spread over fewer than ten atoms.", "run_times": ["r²SCAN and HSE06 on the channel's crystal in our DFT code (8 atoms): 120 s on 16 vCPUs (Intel Xeon).", "melt, quench and vibrations of the glass with PET-MAD, 6 runs (105 atoms): 1,555 to 2,218 s each on 4 vCPUs (AMD EPYC).", "r²SCAN relaxation of the glass in our DFT code, 6 runs (105 atoms): 125 to 516 s each on 16 vCPUs (AMD EPYC, Intel Xeon).", "levels of the glass in our DFT code, once with HSE06 and twice with dielectric-dependent PBE0, 6 runs (105 atoms): 268 to 539 s each on 16 vCPUs (AMD EPYC, Intel Xeon).", "melt and quench of the insulator on the channel with PET-MAD, 10 runs (230 atoms): 908 to 1,190 s each on 16 vCPUs (AMD EPYC, Intel Xeon).", "r²SCAN relaxation of the stack in our DFT code, 10 runs (230 atoms): 244 to 304 s each on 16 vCPUs (AMD EPYC, Intel Xeon)."]}